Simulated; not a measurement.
{"formula": "HfCo4As2", "space_group": "P4_2/mnm", "property": "orbital make-up of the electronic states", "method": {"name": "r²SCAN, with Löwdin's projections of the states", "program": "our DFT code", "known_error": "In our tests on 61 crystals, our DFT code and VASP agreed within 0.05 eV on a centre and 1 point on a share nine times in ten, but another choice of orbitals often changes a share by 10 to 60% of itself, and typically moves a centre by 0.1 eV, or by 0.3 for an early metal's d and 0.7 for a metal's p."}, "notes": ["Our DFT code projects the states on free atoms' orbitals, made orthogonal by Löwdin's method, and our own script averages over energy, so counts and shares are approximate.", "A shell's centre is the mean energy of the middle 80% of its filled states, over all its element's atoms, and its marks are the means around their 10% and 90% points. Its count includes its share of the bonds, so a formally empty shell has one too.", "Energies are from the Fermi level, and states are counted down to −12 eV, or −17 for Hf 5d, As 4s and As 4p. A shell may have gaps between its marks, so its centre is a mean and needn't be a level. Weight in a distant band can pull a mark far out, and the centre too.", "Densities of states are of both spins, and are converged to about 5%, except beside narrow peaks and in dips. Those at the Fermi level are averaged over about 0.1 eV, so beside a steep edge they take in its tail.", "The rest of the states lies in shells that aren't named, such as most elements' outer s, or in no orbital, as between the atoms. Most metals' empty p shells aren't projected on, so their neighbours' counts and shares take in part of that weight.", "These states are calculated without spin–orbit coupling, which would split Hf 5d.", "The remaining notes are on the crystal's structure and ground state.", "r²SCAN puts the magnetic metals Cr, Fe and Co too low in energy beside many of their compounds, so one that has been made can seem unstable, most of all where that element is among its competing phases.", "r²SCAN can give a metal moments that are too large, or that the real one lacks, and can choose the wrong order."], "caution": "The crystal's structure or ground state is in some doubt; see the notes after the results.", "values": {"filled_shells": {"Hf 5d": {"electrons_per_atom": 3.3, "centre_eV": -3.16, "lower_mark_eV": null, "upper_mark_eV": -0.7}, "Co 3d": {"electrons_per_atom": 7.8, "centre_eV": -2.37, "lower_mark_eV": -4.6, "upper_mark_eV": -0.7}, "As 4s": {"electrons_per_atom": 1.5, "centre_eV": -12.93, "lower_mark_eV": -13.7, "upper_mark_eV": -8.6}, "As 4p": {"electrons_per_atom": 3.9, "centre_eV": -5.3, "lower_mark_eV": -7.3, "upper_mark_eV": -1.9}}, "states_at_the_fermi_level_per_eV_per_atom": 0.34, "mean_states_per_eV_per_atom_in_ranges_from_the_fermi_level": {"−1.5 to 0 eV": 1.07, "−0.3 to 0 eV": 0.61, "0 to 0.3 eV": 0.3, "0 to 1.5 eV": 0.67}, "shares_at_the_fermi_level_percent": {"Co 3d": 77, "Hf 5d": 10, "As 4p": 7, "As 4s": 1, "the rest": 6}, "states_at_the_fermi_level_per_eV_per_atom_of_its_element": {"Hf 5d": 0.23, "Co 3d": 0.46, "As 4s": 0.009, "As 4p": 0.079}}, "structure": {"cell": {"a": 7.002, "c": 3.754}, "sites": [["Hf", "2a", 0, 0, 0], ["Co", "8i", 0.15, 0.5897, 0], ["As", "4f", 0.286, 0.286, 0]], "relaxed_in": "r²SCAN", "starting_structure": "a calculated one, made by putting other elements into a structure from the Materials Project or the Crystallography Open Database and relaxing it with the learned potential PET-OMat"}, "ground_state": {"method": "r²SCAN", "program": "our DFT code", "energy_above_hull_meV_per_atom": 73, "magnetic_order": "antiferromagnetic"}, "notes_on_the_results": {"notes": ["Part of Hf 5d lies far down, among the s bands, which pull its lower mark down to −8.9 eV, so that isn't given as a value.", "Within 1.5 eV of the Fermi level the density of states, per eV and atom and averaged over about 0.1 eV, is highest (1.50) at −0.95 eV. Within 1.5 eV of the Fermi level it is lowest (0.27) at +0.10 eV.", "The remaining notes are on the crystal's structure and ground state.", "In its magnetic order, a distortion strains the crystal by up to 0.8% and shifts atoms by up to 0.02 Å, which is averaged out in the structure that is given."]}, "run_times": {"this_property": ["Our DFT code, r²SCAN single point with density of states (28 atoms, 160 k-points, 882-point k-mesh for the density of states, spin-polarised): 8.7 min on 16 vCPUs (AMD EPYC)."]}}